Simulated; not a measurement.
{"formula": "InTaO4", "space_group": "Pnc2", "property": "dielectric response", "method": {"name": "r²SCAN perturbation theory, at 0 K", "program": "dft", "known_error": "In our tests against measurements, in r²SCAN, electronic permittivities under 5, in transition metals' compounds, were typically 10% off (4 crystals), and static ones under 20 were 4% off (85, mostly measured at room temperature)."}, "notes": ["The indices and the reflectance, at normal incidence, hold well below the gap and above the vibrations, and the polarisability is by Clausius and Mossotti's relation. A single permittivity is a mean over directions, and the single index and the reflectance follow from the mean electronic permittivity. The principal indices are listed lowest first, and the birefringence is their spread.", "Tensors have x along a and y in the plane of a and b, and a Born tensor is that of the atom at its site's listed position, with a row for each direction of the field. An element's sites are numbered in the structure's order.", "The listed frequencies are harmonic, at Γ and transverse, with each degenerate set given once. Stability away from Γ wasn't calculated.", "The static permittivity is for a cell that keeps its shape, so it leaves out any part from a piezoelectric strain.", "The values leave out spin–orbit coupling.", "The remaining notes are on the crystal's structure and ground state.", "In a wide-gap oxide of Ti, V, Nb, Ta, Mo or W, the gap in r²SCAN is typically 0 to 15% below the measured edge of absorption, by our tests."], "caution": "The crystal's structure or ground state is in some doubt; see the notes after the results.", "values": {"static_permittivity": 18.6, "electronic_permittivity": 4.56, "ionic_permittivity": 14.1, "refractive_index": 2.14, "principal_refractive_indices": [2.084, 2.162, 2.163], "birefringence": 0.078, "reflectance_below_the_gap": 0.131, "electronic_polarisability_Å3_per_formula_unit": 9.42, "static_permittivity_tensor": [[15.8, 0, 0], [0, 24.7, 0], [0, 0, 15.4]], "electronic_permittivity_tensor": [[4.67, 0, 0], [0, 4.68, 0], [0, 0, 4.34]], "born_charges_e": [{"site": "In", "mean": 3.73, "tensor": [[4.33, 0.53, 0], [-0.01, 3.53, 0], [0, 0, 3.32]]}, {"site": "Ta", "mean": 6.31, "tensor": [[5.82, -0.52, 0], [0.24, 6.95, 0], [0, 0, 6.16]]}, {"site": "O1", "mean": -2.41, "tensor": [[-3.07, 0.95, -0.45], [1.11, -2.24, -0.07], [-0.25, -0.23, -1.93]]}, {"site": "O2", "mean": -2.61, "tensor": [[-2.0, -0.63, 0.17], [-0.77, -3.01, 1.59], [0.36, 1.51, -2.82]]}], "infrared_active_frequencies_cm-1": [118, 119, 139, 155, 174, 177, 191, 207, 251, 259, 279, 296, 303, 372, 402, 423, 427, 460, 470, 520, 557, 608, 639, 683, 737], "permittivity_that_each_adds": [0.09, 0.0, 1.61, 0.98, 0.05, 0.58, 0.04, 2.26, 1.66, 1.0, 0.46, 0.76, 0.06, 0.71, 0.04, 0.0, 0.07, 0.9, 0.49, 1.12, 0.85, 0.25, 0.06, 0.02, 0.03], "other_optical_frequencies_cm-1": [181, 214, 318, 376, 438, 574, 636, 849], "highest_polar_longitudinal_frequency_cm-1": 786}, "measured": ["Measured on TaInO4 (P2/c): highest zone-centre phonon 829 cm⁻¹ (powder, Raman scattering)."], "structure": {"cell": {"a": 5.237, "b": 4.804, "c": 5.774}, "sites": [["In", "2a", 0, 0, 0], ["Ta", "2b", 0.5, 0, 0.3624], ["O", "4c", 0.1922, 0.2095, 0.2879], ["O", "4c", 0.3483, 0.7409, 0.5689]], "relaxed_in": "r²SCAN", "starting_structure": "a calculated one from the Alexandria database"}, "ground_state": {"method": "r²SCAN", "program": "dft", "energy_above_hull_meV_per_atom": 30, "magnetic_order": "none"}, "notes_on_the_results": {"notes": ["Of the 14.1 that the ions add to the mean permittivity, 2.26 comes from the vibration at 207 cm⁻¹ (kinetic energy 67% O, 21% Ta and 11% In), 1.66 from that at 251 cm⁻¹ (91% O) and 1.61 from that at 139 cm⁻¹ (52% Ta, 35% In and 13% O). The polar vibrations' mean frequency, weighted by what each adds and taken over inverse squares, is 225 cm⁻¹.", "The lowest optical vibration's kinetic energy is 54% In and 38% Ta, and the highest one's 99% O.", "The remaining notes are on the crystal's structure and ground state.", "The crystal lies 30 meV per atom above another structure of this formula, a measured one (COD 4329321) in space group P2/c."]}, "run_times": {"this_property": ["r²SCAN DFPT Γ-point phonons, permittivity and Born charges with their ground state (12 atoms, 72 k-points, further k-points of its own for the field's response): 28 s on 16 vCPUs (AMD EPYC)."]}}